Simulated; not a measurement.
{"material": "amorphous SiO₂/largely crystalline HfO₂ with an oxide layer of 75% Ta and 25% Ca", "family": "dipole layers between amorphous silica and largely crystalline hafnia", "design": {"dopant": "Ca", "codopant": "Ta", "share": 75}, "added_cations_1e14_per_cm2": {"Ca": 1.81, "Ta": 5.44}, "method": "Learned potentials made this structure. NEP89 quenched the two films, and PET-MAD relaxed them, and then, with every mass set to 25 u, melted the middle of the stack at 5000 K, held it at 3200 K for 4.5 ps, cooled it to 1400 K in 9 ps and then to 100 K, and relaxed it. r²SCAN at 500 eV (PAW, Γ point, dipole correction) then relaxed it for up to 12 steps, towards 0.12 eV/Å. Atoms tagged 0 stayed where the potentials put them, and those tagged 2 moved as one body. The undoped stacks' and crystalline oxides' values were calculated beforehand in the DFT code, with the same PAW files. A threshold shift is the vacuum step of a blank, which is the same stack with a layer of HfO₂, less this stack's.", "check_against_measurements": "This method missed its check: for six elements, differences between mean shifts were 0.32 V off, where 0.25 was allowed and predicting no change gives 0.44. That supports a large change's direction, and not its size. The other quantities are unchecked. No measured shift was compared for Ca.", "limits": "There is no silicon channel, gate metal or fixed charge, and the layer was put at the interface by hand. The potentials have no explicit long-range electrostatics. PET-MAD's energies favour large dipoles more than r²SCAN's do, so it probably exaggerates differences between layers. The slab's free faces can set its gap. The melt's height is fixed by an assumed volume for each oxide, which the added thickness mostly repeats.", "note": "This is one small glass. Its step scatters from glass to glass by 0.6 to 1.2 V, depending on the layer, so only the mean of many is a prediction. A state's shares are as the DFT code divides it among the atoms, and another division would give other shares.", "zero_of_the_shifts": "The blank only adds HfO₂ to HfO₂, which should shift nothing, yet its vacuum step lies 0.26 ± 0.05 V from that of the stack with no layer, for an unknown cause. So the zero of these shifts is unsure by about that much, and those from the blank were mostly more negative than the measured ones.", "threshold_shift_of_all_cells_V": {"mean": -0.268, "standard_error": 0.07, "cells": 128, "mean_from_the_stack_with_no_layer": -0.003}, "r2SCAN": {"vacuum_step_hafnia_less_silica_eV": -1.022, "slab_gap_eV": 4.139, "highest_filled_state_shares": {"O": 0.93, "Si": 0.0, "Hf": 0.05, "Ta": 0.01, "Ca": 0.01}, "lowest_empty_state_shares": {"O": 0.35, "Si": 0.03, "Hf": 0.01, "Ta": 0.6, "Ca": 0.01}, "threshold_shift_V": -0.981, "largest_force_left_eV_per_angstrom": 0.101, "dopants": {"Ca": {"effective_coordination_number": 4.75, "oxygen_bond_angstrom": 2.338, "share_of_its_oxygens_on_Si": 0.33, "share_of_its_oxygens_on_Hf": 0.22}, "Ta": {"effective_coordination_number": 5.15, "oxygen_bond_angstrom": 1.935, "share_of_its_oxygens_on_Si": 0.48, "share_of_its_oxygens_on_Hf": 0.34}}, "Si_O_Si_bridges": 39, "oxygens_on_one_Si": 17, "O_O_bonds": 0}, "structure_from_the_learned_potentials": {"cell_angstrom": [10.5, 10.5, 30.0], "elements": "O O Si O Si Si Si O O O O Si O O O O O O O Si O Si O Si O Si Si O O Si O Si O O O O O Si O O Si O Si Si O O Si O O O O Si Si O O O Si O Si O O O O O O O O Si O Si Si O Hf O O Hf O Hf O O Hf O Hf O O O O O Hf Hf O O Hf O O O O Hf O O Hf O O O O O O O Hf Hf O O O O Hf O Hf O Hf Hf O O Hf Hf Hf O O Hf O O Hf O Hf O O O O Hf O Hf O O O O Ta Ta O O O O O Ta O O O O O Ta O Ca O O Ta Ca O O Ta O O", "tags": "0111000110110110100101010110110110111100010001011111101100011000100111012211111112222121122112112121121111221221212222211222112122222111221121211111111111111111111111111", "positions_angstrom": [[1.367, 3.552, 9.16], [1.947, 4.982, 11.37], [6.739, 5.092, 9.676], [5.17, 2.186, 11.597], [2.68, 0.043, 7.364], [1.785, 3.06, 7.663], [7.221, 2.867, 6.048], [6.196, 7.74, 12.667], [10.312, 8.599, 12.03], [1.906, 1.447, 7.596], [3.289, 0.933, 17.806], [5.054, 7.05, 11.526], [5.672, 4.278, 8.751], [8.656, 7.445, 13.954], [3.227, 5.904, 15.096], [3.459, 10.0, 8.71], [9.277, 3.796, 14.028], [0.466, 3.497, 6.738], [2.461, 7.602, 8.69], [2.716, 10.163, 12.77], [6.526, 1.433, 5.647], [7.66, 3.778, 14.002], [8.234, 2.994, 7.4], [7.776, 0.07, 10.449], [9.153, 5.465, 6.67], [7.185, 6.804, 13.927], [10.293, 0.776, 15.318], [6.089, 9.77, 6.881], [9.363, 0.092, 10.814], [5.935, 9.456, 12.841], [8.081, 5.749, 8.989], [0.244, 9.709, 10.971], [6.926, 3.463, 15.41], [5.876, 3.805, 6.261], [6.637, 9.898, 14.189], [7.127, 4.072, 10.844], [5.957, 6.28, 10.473], [1.522, 3.531, 10.788], [10.291, 7.312, 7.984], [7.688, 7.738, 7.459], [4.943, 3.433, 7.572], [0.512, 7.55, 15.632], [8.811, 6.591, 7.791], [9.366, 3.856, 6.518], [3.839, 0.305, 6.217], [4.046, 8.105, 10.795], [5.399, 0.698, 6.613], [2.719, 2.475, 11.018], [7.284, 2.613, 12.94], [5.173, 4.858, 17.078], [9.9, 9.802, 14.762], [0.168, 3.189, 13.476], [6.717, 2.628, 11.427], [5.242, 8.067, 8.671], [7.385, 1.621, 10.369], [3.696, 3.775, 13.139], [3.756, 8.474, 9.242], [8.5, 3.417, 5.129], [6.584, 8.789, 8.048], [3.179, 1.192, 13.225], [0.458, 1.743, 14.181], [1.533, 9.385, 7.068], [3.312, 3.668, 7.361], [7.314, 9.8, 9.097], [4.323, 9.61, 12.764], [0.505, 9.265, 9.461], [5.182, 1.82, 7.804], [7.775, 7.869, 17.863], [6.789, 9.961, 11.593], [3.728, 2.441, 12.285], [1.046, 8.33, 8.247], [1.739, 10.272, 11.453], [8.409, 9.668, 23.337], [4.911, 0.604, 24.864], [7.986, 0.581, 17.674], [1.569, 0.252, 18.577], [1.4, 9.284, 21.244], [3.157, 3.016, 20.742], [8.309, 9.546, 21.183], [4.957, 9.398, 21.269], [10.256, 2.643, 20.639], [10.157, 5.536, 23.056], [1.405, 4.417, 23.341], [3.159, 0.28, 23.052], [3.158, 5.527, 23.046], [0.871, 8.847, 18.563], [10.159, 0.285, 23.044], [8.774, 6.591, 17.492], [0.186, 7.327, 17.504], [6.659, 7.003, 24.438], [1.407, 0.602, 24.865], [1.5, 1.96, 19.818], [4.809, 0.411, 19.207], [1.405, 3.044, 24.815], [4.933, 6.911, 20.6], [7.207, 5.263, 13.45], [4.904, 3.046, 24.819], [4.958, 5.502, 19.106], [3.157, 3.002, 22.859], [3.221, 9.59, 19.284], [6.71, 3.011, 20.648], [8.406, 5.856, 24.871], [4.161, 6.275, 12.556], [1.367, 4.043, 21.25], [8.243, 6.991, 20.968], [1.301, 5.713, 17.582], [10.158, 8.259, 22.858], [6.658, 8.257, 22.854], [6.54, 8.148, 20.696], [10.159, 7.006, 24.443], [4.908, 5.854, 24.86], [6.758, 7.002, 18.797], [10.159, 3.009, 22.857], [6.416, 9.514, 19.106], [3.159, 7.001, 24.434], [3.158, 8.253, 22.85], [10.16, 1.752, 24.439], [6.66, 0.284, 23.047], [6.659, 1.75, 24.442], [1.374, 5.296, 19.55], [10.093, 0.281, 19.852], [8.41, 0.602, 24.865], [1.408, 9.667, 23.336], [3.159, 1.75, 24.443], [8.521, 5.561, 19.663], [4.933, 4.082, 21.092], [8.408, 8.298, 24.811], [3.237, 8.291, 20.778], [4.908, 8.295, 24.808], [8.41, 3.044, 24.813], [4.908, 4.413, 23.34], [6.659, 5.532, 23.049], [8.409, 4.419, 23.343], [1.298, 6.821, 13.263], [6.796, 4.542, 19.284], [8.398, 4.174, 21.257], [1.411, 8.296, 24.809], [4.91, 9.667, 23.336], [6.542, 1.025, 20.411], [10.121, 8.596, 20.546], [1.41, 5.855, 24.866], [3.902, 2.754, 15.86], [6.653, 3.005, 22.862], [6.178, 6.872, 15.182], [8.104, 0.249, 19.49], [0.064, 8.187, 13.91], [1.291, 4.183, 14.112], [0.746, 0.729, 16.65], [5.534, 2.388, 18.476], [5.8, 0.95, 16.197], [10.35, 6.729, 19.641], [5.502, 3.044, 16.67], [4.084, 6.927, 17.924], [3.193, 4.339, 19.131], [4.05, 8.696, 15.786], [4.048, 1.359, 20.712], [10.116, 4.17, 19.327], [2.557, 5.439, 13.159], [7.375, 8.747, 16.579], [3.461, 0.419, 15.636], [8.495, 2.168, 19.816], [0.292, 3.096, 11.832], [4.449, 6.983, 16.078], [2.255, 4.193, 16.232], [8.807, 8.774, 18.774], [8.735, 1.306, 15.42], [7.375, 0.06, 15.891], [1.863, 9.435, 13.909], [2.265, 6.634, 20.572]]}, "structure_after_r2SCAN": {"cell_angstrom": [10.5, 10.5, 30.0], "elements": "O O Si O Si Si Si O O O O Si O O O O O O O Si O Si O Si O Si Si O O Si O Si O O O O O Si O O Si O Si Si O O Si O O O O Si Si O O O Si O Si O O O O O O O O Si O Si Si O Hf O O Hf O Hf O O Hf O Hf O O O O O Hf Hf O O Hf O O O O Hf O O Hf O O O O O O O Hf Hf O O O O Hf O Hf O Hf Hf O O Hf Hf Hf O O Hf O O Hf O Hf O O O O Hf O Hf O O O O Ta Ta O O O O O Ta O O O O O Ta O Ca O O Ta Ca O O Ta O O", "tags": "0111000110110110100101010110110110111100010001011111101100011000100111012211111112222121122112112121121111221221212222211222112122222111221121211111111111111111111111111", "positions_angstrom": [[1.367, 3.552, 9.16], [1.924, 4.989, 11.378], [6.739, 5.09, 9.68], [5.161, 2.174, 11.591], [2.68, 0.043, 7.364], [1.785, 3.06, 7.663], [7.221, 2.867, 6.048], [6.172, 7.737, 12.654], [10.324, 8.577, 12.007], [1.906, 1.447, 7.596], [3.133, 0.941, 17.778], [5.037, 7.037, 11.525], [5.672, 4.278, 8.751], [8.636, 7.43, 13.936], [3.182, 5.903, 15.084], [3.459, 10.0, 8.71], [9.248, 3.824, 14.016], [0.466, 3.497, 6.738], [2.461, 7.602, 8.69], [2.69, 10.18, 12.753], [6.526, 1.433, 5.647], [7.628, 3.799, 13.992], [8.234, 2.994, 7.4], [7.76, 0.064, 10.454], [9.153, 5.465, 6.67], [7.159, 6.802, 13.907], [10.19, 0.79, 15.28], [6.089, 9.77, 6.881], [9.343, 0.074, 10.82], [5.898, 9.452, 12.821], [8.081, 5.749, 8.989], [0.232, 9.71, 10.966], [6.866, 3.52, 15.393], [5.876, 3.805, 6.261], [6.615, 9.883, 14.159], [7.129, 4.063, 10.837], [5.94, 6.268, 10.472], [1.51, 3.541, 10.789], [10.291, 7.312, 7.984], [7.688, 7.738, 7.459], [4.943, 3.433, 7.572], [0.473, 7.662, 15.656], [8.811, 6.591, 7.791], [9.366, 3.856, 6.518], [3.839, 0.305, 6.217], [4.043, 8.104, 10.79], [5.399, 0.698, 6.613], [2.719, 2.496, 11.004], [7.264, 2.614, 12.943], [5.026, 4.878, 17.066], [9.821, 9.834, 14.676], [0.134, 3.198, 13.462], [6.707, 2.625, 11.428], [5.242, 8.067, 8.671], [7.383, 1.617, 10.379], [3.7, 3.786, 13.126], [3.756, 8.474, 9.242], [8.5, 3.417, 5.129], [6.584, 8.789, 8.048], [3.152, 1.206, 13.211], [0.377, 1.74, 14.148], [1.533, 9.385, 7.068], [3.312, 3.668, 7.361], [7.314, 9.8, 9.097], [4.29, 9.62, 12.736], [0.505, 9.265, 9.461], [5.182, 1.82, 7.804], [7.61, 7.915, 17.85], [6.748, 9.948, 11.568], [3.72, 2.45, 12.276], [1.046, 8.33, 8.247], [1.717, 10.297, 11.436], [8.179, 9.68, 23.339], [4.681, 0.616, 24.866], [7.804, 0.633, 17.667], [1.401, 0.297, 18.566], [1.183, 9.296, 21.247], [2.942, 3.07, 20.744], [8.091, 9.584, 21.181], [4.751, 9.442, 21.26], [10.042, 2.681, 20.628], [9.927, 5.548, 23.058], [1.175, 4.429, 23.343], [2.929, 0.292, 23.055], [2.928, 5.54, 23.048], [0.67, 8.902, 18.564], [9.929, 0.297, 23.047], [8.615, 6.656, 17.455], [0.024, 7.376, 17.496], [6.429, 7.016, 24.44], [1.177, 0.614, 24.868], [1.296, 2.015, 19.792], [4.623, 0.441, 19.217], [1.175, 3.056, 24.817], [4.74, 6.962, 20.566], [7.176, 5.27, 13.403], [4.674, 3.058, 24.821], [4.749, 5.546, 19.094], [2.927, 3.014, 22.861], [3.012, 9.646, 19.306], [6.5, 3.058, 20.659], [8.176, 5.868, 24.874], [4.128, 6.286, 12.554], [1.137, 4.083, 21.243], [8.048, 7.025, 20.971], [1.115, 5.747, 17.568], [9.928, 8.271, 22.86], [6.428, 8.269, 22.856], [6.345, 8.19, 20.696], [9.929, 7.018, 24.445], [4.678, 5.866, 24.862], [6.603, 7.046, 18.792], [9.929, 3.021, 22.86], [6.224, 9.558, 19.105], [2.929, 7.013, 24.436], [2.928, 8.266, 22.852], [9.93, 1.764, 24.441], [6.43, 0.297, 23.049], [6.429, 1.762, 24.445], [1.159, 5.322, 19.527], [9.885, 0.332, 19.875], [8.18, 0.615, 24.867], [1.178, 9.68, 23.338], [2.929, 1.763, 24.445], [8.315, 5.602, 19.657], [4.714, 4.122, 21.094], [8.178, 8.31, 24.813], [3.03, 8.329, 20.786], [4.678, 8.308, 24.81], [8.18, 3.056, 24.815], [4.678, 4.425, 23.342], [6.429, 5.544, 23.051], [8.179, 4.432, 23.345], [1.252, 6.802, 13.294], [6.578, 4.587, 19.288], [8.179, 4.214, 21.256], [1.181, 8.308, 24.811], [4.68, 9.679, 23.339], [6.343, 1.072, 20.425], [9.907, 8.634, 20.543], [1.18, 5.867, 24.869], [3.799, 2.77, 15.842], [6.423, 3.018, 22.864], [6.159, 6.855, 15.165], [7.907, 0.304, 19.489], [0.028, 8.194, 13.9], [1.281, 4.159, 14.104], [0.61, 0.74, 16.626], [5.396, 2.377, 18.407], [5.686, 1.003, 16.079], [10.155, 6.767, 19.636], [5.402, 3.068, 16.627], [3.972, 6.988, 17.867], [2.993, 4.367, 19.095], [4.017, 8.691, 15.678], [3.85, 1.433, 20.683], [9.894, 4.209, 19.317], [2.531, 5.434, 13.171], [7.207, 8.799, 16.573], [3.346, 0.426, 15.62], [8.281, 2.223, 19.816], [0.274, 3.098, 11.819], [4.413, 6.992, 16.037], [2.201, 4.242, 16.298], [8.614, 8.828, 18.778], [8.647, 1.337, 15.413], [7.266, 0.106, 15.87], [1.822, 9.457, 13.885], [2.114, 6.659, 20.491]]}, "run_times": ["melt and quench of 2 cells with the learned potential PET-MAD, 64 runs (169 atoms): 2,121 to 4,996 s each on 4 vCPUs (AMD EPYC, Intel Xeon).", "r²SCAN relaxation, 128 runs (169 atoms): 104 to 1,045 s each on 16 vCPUs (AMD EPYC, Intel Xeon).", "HSE06 single point, 4 runs (169 atoms): 406 to 755 s each on 16 vCPUs (AMD EPYC)."]}